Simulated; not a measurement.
{"formula": "Co4Sb3As", "space_group": "Pmm2", "property": "Bader charges", "method": {"name": "r²SCAN, with Bader's analysis of the density", "program": "our DFT code", "known_error": "In our tests on over 100 crystals, our DFT code's and VASP's mean charges of an element differed by 0.01 e in the median, and by about 0.3 e at most, in perchlorates, where our DFT code's match a calculation with all the electrons."}, "notes": ["Sites are numbered by element in the order of the structure's list, and are given only where an element's atoms differ by 0.05 e or more.", "A Bader charge is not an oxidation state: in a salt it's usually smaller, and in an alloy it also counts how the atoms share the space.", "Our own script averages the atoms' charges, and gives any maximum of the density on a bond between two like atoms of a non-metal or metalloid to those atoms.", "Electrons between the atoms, as in an electride, count as an atom's unless the density has a maximum there.", "The values leave out spin–orbit coupling.", "The remaining notes are on the crystal's structure and ground state.", "r²SCAN puts the magnetic metals Cr, Fe and Co too low in energy beside many of their compounds, so one that has been made can seem unstable, most of all where that element is among its competing phases.", "r²SCAN can give a metal moments that are too large, or that the real one lacks, and can choose the wrong order."], "structure": {"cell": {"a": 3.805, "b": 5.131, "c": 6.545}, "sites": [["Co", "2g", 0, 0.2599, 0], ["Co", "2h", 0.5, 0.2546, 0.477], ["Sb", "1a", 0, 0, 0.3252], ["Sb", "1b", 0, 0.5, 0.6538], ["Sb", "1c", 0.5, 0, 0.8219], ["As", "1d", 0.5, 0.5, 0.1589]], "relaxed_in": "r²SCAN", "starting_structure": "a calculated one from the Open Quantum Materials Database"}, "values": {"mean_charges_e": {"Co": -0.07, "Sb": 0.2, "As": -0.3}, "charges_of_unlike_sites_e": {"Co1": 0.0, "Co2": -0.14, "Sb1": 0.24, "Sb2": 0.21, "Sb3": 0.15}, "mean_basin_volumes_Å3": {"Co": 12.1, "Sb": 20.3, "As": 18.3}}, "ground_state": {"method": "r²SCAN", "program": "our DFT code", "energy_above_hull_meV_per_atom": 93, "magnetic_order": "antiferromagnetic"}, "run_times": {"this_property": ["Our DFT code, r²SCAN single point with Bader charges (16 atoms, 360 k-points, spin-polarised): 82 s on 16 vCPUs (AMD EPYC)."]}}